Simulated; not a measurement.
{"series": "Binding of C₃H₃N₂⁻, to give M(I) with 1 × pyrazole, at a net charge of 0", "what_changes": "the element M", "about": "These values are gathered from the members' own records, and the series may have further members that aren't given here. A pair of members is compared in the methods that have both. The methods disagree on it if two put it in opposite orders, each by more than any stated margin, and it's otherwise too close to tell if one is within that margin. Signs are counted likewise. A percentage is null where the mean size is within the margin. Agreement between methods doesn't show that they're right.", "quantities": [{"quantity": "log₁₀ K of binding, with 12 outer waters", "methods_and_checks": ["Single points in def2-TZVPD and SMD water, with any CCSD(T) in a local approximation (DLPNO) and near its basis limit, on B3LYP-D4's structures and vibrations of the lowest forms that a learned potential proposed, at 25 °C. Any CCSD(T) has ωB97M-V's outer waters. All methods share their arrangements, which scatter by about 6 kJ/mol a solute, so small differences between members may be chance. Against 553 binding constants that were measured, or follow from measured constants, ωB97M-V's values with 12 outer waters were 2.5 powers of ten off on average (50% of their mean size), with a mean error of +1.8. The other methods' average misses were: PBE0-D3(BJ) 3.3, r²SCAN-D4 2.9, CCSD(T) 2.5 (on 131). Between like-charged cases that differ only in the ion or the ligand, the 2741 changes were off by 67% of their measured mean size, and 92% of the 1754 of a power of ten or more had the right sign. Within one oxidation state, the 2708 changes were off by 67% of their measured mean size, and 92% of the 1736 of a power of ten or more had the right sign. The check of ωB97M-V, whose marks were 2 powers of ten, 50% and 85%, was missed."], "members": [{"member": "Cu", "note": "[Cu(H₂O)₄]⁺ + C₃H₃N₂⁻ ⇌ [Cu(C₃H₄N₂)(OH)] + 3 H₂O.", "ωB97M-V": 10.3, "PBE0-D3(BJ)": 11.6, "r²SCAN-D4": 11.7, "CCSD(T)": 14.9}, {"member": "Ag", "note": "[Ag(H₂O)₄]⁺ + C₃H₃N₂⁻ ⇌ [Ag(C₃H₄N₂)(OH)] + 3 H₂O. Its record lists a doubt.", "ωB97M-V": 6.0, "PBE0-D3(BJ)": 8.7, "r²SCAN-D4": 8.2}, {"member": "Au", "note": "[Au(H₂O)₂]⁺ + C₃H₃N₂⁻ ⇌ [Au(C₃H₄N₂)(OH)] + H₂O.", "ωB97M-V": 17.0, "PBE0-D3(BJ)": 17.2, "r²SCAN-D4": 16.9, "CCSD(T)": 19.2}], "agreement": {"margin": 0.5, "all methods": {"on_each_member's_sign": {"agree": 3, "disagree": 0}, "on_each_pair's_order": {"agree": 3, "disagree": 0}}, "PBE0-D3(BJ) against ωB97M-V": {"on_each_member's_sign": {"agree": 3, "disagree": 0}, "on_each_pair's_order": {"agree": 3, "disagree": 0}, "mean_difference": 1.4, "mean_absolute_difference_as_percent_of_the_mean_size": 12.6, "mean_absolute_difference_in_changes_between_members_as_percent_of_their_mean_size": 22.7}, "r²SCAN-D4 against ωB97M-V": {"on_each_member's_sign": {"agree": 3, "disagree": 0}, "on_each_pair's_order": {"agree": 3, "disagree": 0}, "mean_difference": 1.17, "mean_absolute_difference_as_percent_of_the_mean_size": 11.1, "mean_absolute_difference_in_changes_between_members_as_percent_of_their_mean_size": 20.9}, "CCSD(T) against ωB97M-V": {"on_each_member's_sign": {"agree": 2, "disagree": 0}, "on_each_pair's_order": {"agree": 1, "disagree": 0}, "mean_difference": 3.4, "mean_absolute_difference_as_percent_of_the_mean_size": 24.9, "mean_absolute_difference_in_changes_between_members_as_percent_of_their_mean_size": 35.8}}}, {"quantity": "log₁₀ K of binding, with no outer waters", "methods_and_checks": ["Single points in def2-TZVPD and SMD water, with any CCSD(T) in a local approximation (DLPNO) and near its basis limit, on B3LYP-D4's structures and vibrations of the lowest forms that a learned potential proposed, at 25 °C. Each species' form was chosen by ωB97M-V, allowing for outer waters, and so needn't be its lowest without them, or in another method. Against 553 binding constants that were measured, or follow from measured constants, ωB97M-V's values with no outer waters were 9.3 powers of ten off on average (185% of their mean size), with a mean error of +9.3. The other methods' average misses were: PBE0-D3(BJ) 10.0, r²SCAN-D4 10.1, LC-ωPBE-D3(BJ) 10.4, CCSD(T) 9.1 (on 188). Between like-charged cases that differ only in the ion or the ligand, the 2741 changes were off by 121% of their measured mean size, and 93% of the 1754 of a power of ten or more had the right sign. Within one oxidation state, the 2708 changes were off by 120% of their measured mean size, and 93% of the 1736 of a power of ten or more had the right sign. The check of ωB97M-V, whose marks were 2 powers of ten, 50% and 85%, was missed."], "members": [{"member": "Cu", "note": "[Cu(H₂O)₄]⁺ + C₃H₃N₂⁻ ⇌ [Cu(C₃H₄N₂)(OH)] + 3 H₂O.", "ωB97M-V": 18.3, "PBE0-D3(BJ)": 20.5, "r²SCAN-D4": 22.0, "LC-ωPBE-D3(BJ)": 22.4, "CCSD(T)": 22.9}, {"member": "Ag", "note": "[Ag(H₂O)₅]⁺ + C₃H₃N₂⁻ ⇌ [Ag(C₃H₄N₂)(OH)] + 4 H₂O. Its record lists a doubt.", "ωB97M-V": 14.0, "PBE0-D3(BJ)": 17.2, "r²SCAN-D4": 16.9, "LC-ωPBE-D3(BJ)": 18.2, "CCSD(T)": 17.3}, {"member": "Au", "note": "[Au(H₂O)₂]⁺ + C₃H₃N₂⁻ ⇌ [Au(C₃H₄N₂)(OH)] + H₂O.", "ωB97M-V": 26.3, "PBE0-D3(BJ)": 29.6, "r²SCAN-D4": 30.4, "LC-ωPBE-D3(BJ)": 29.2, "CCSD(T)": 28.5}], "agreement": {"margin": 0.5, "all methods": {"on_each_member's_sign": {"agree": 3, "disagree": 0}, "on_each_pair's_order": {"agree": 3, "disagree": 0}}, "PBE0-D3(BJ) against ωB97M-V": {"on_each_member's_sign": {"agree": 3, "disagree": 0}, "on_each_pair's_order": {"agree": 3, "disagree": 0}, "mean_difference": 2.9, "mean_absolute_difference_as_percent_of_the_mean_size": 14.8, "mean_absolute_difference_in_changes_between_members_as_percent_of_their_mean_size": 8.9}, "r²SCAN-D4 against ωB97M-V": {"on_each_member's_sign": {"agree": 3, "disagree": 0}, "on_each_pair's_order": {"agree": 3, "disagree": 0}, "mean_difference": 3.57, "mean_absolute_difference_as_percent_of_the_mean_size": 18.3, "mean_absolute_difference_in_changes_between_members_as_percent_of_their_mean_size": 9.8}, "LC-ωPBE-D3(BJ) against ωB97M-V": {"on_each_member's_sign": {"agree": 3, "disagree": 0}, "on_each_pair's_order": {"agree": 3, "disagree": 0}, "mean_difference": 3.73, "mean_absolute_difference_as_percent_of_the_mean_size": 19.1, "mean_absolute_difference_in_changes_between_members_as_percent_of_their_mean_size": 10.6}, "CCSD(T) against ωB97M-V": {"on_each_member's_sign": {"agree": 3, "disagree": 0}, "on_each_pair's_order": {"agree": 3, "disagree": 0}, "mean_difference": 3.37, "mean_absolute_difference_as_percent_of_the_mean_size": 17.2, "mean_absolute_difference_in_changes_between_members_as_percent_of_their_mean_size": 19.5}}}, {"quantity": "the product's shortest bond from the centre to that ligand, in Å", "methods_and_checks": ["B3LYP-D4 in C-PCM water, with no outer waters. Each species' form was chosen by ωB97M-V, allowing for outer waters, and so needn't be its lowest without them, or in another method."], "members": [{"member": "Cu", "note": "In [Cu(C₃H₄N₂)(OH)].", "B3LYP-D4": 1.887}, {"member": "Ag", "note": "In [Ag(C₃H₄N₂)(OH)].", "B3LYP-D4": 2.099}, {"member": "Au", "note": "In [Au(C₃H₄N₂)(OH)].", "B3LYP-D4": 2.029}]}]}